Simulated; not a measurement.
{"formula": "K2FeO4", "space_group": "Pnma", "property": "magnetic ground state among collinear orders", "method": {"name": "r²SCAN+U (U = 2.5 eV on Fe)", "program": "dft", "known_error": "On oxides and halides with a U in our tests, it told rightly whether a magnet has a net moment or is an antiferromagnet in 158 of 184, missed measured ordered moments by 0.3 μB on average, and gave an order to 10 of 11 that really have none. Its competing phases and elements may have used one too. Put on one zero, their energies agreed within 0.13 meV per atom in nine of ten, but about one magnetic run in fifty ended in another state."}, "notes": ["The moments are spins alone, and a site's is that within a sphere whose radius is about 0.4 of its atom's shortest bond.", "A label such as O1 counts that element's sites, in the structure's order.", "In our tests on oxides, the gap in r²SCAN with a U missed measured ones by 0.5 eV on average, and was about as often too wide as too narrow."], "caution": "Some of these results are doubtful; see the notes after them.", "structure": {"cell": {"a": 7.648, "b": 5.789, "c": 10.263}, "sites": [["K", "4c", 0.0168, 0.25, 0.1952], ["K", "4c", 0.3387, 0.25, 0.9107], ["Fe", "4c", 0.2691, 0.25, 0.5774], ["O", "4c", 0.2031, 0.25, 0.4248], ["O", "4c", 0.4824, 0.25, 0.5866], ["O", "8d", 0.1896, 0.019, 0.6486]], "relaxed_in": "r²SCAN+U (U = 2.5 eV on Fe)", "starting_structure": "a calculated one from the Materials Project"}, "values": {"magnetic_order": "antiferromagnetic", "kind_of_order_is_decided_in_this_method": false, "net_moment_μB_per_formula_unit": 0.0, "site_moments_μB": {"Fe": [1.42, -1.42], "O1": [0.07, -0.07], "O2": [0.08, -0.08], "O3": [0.07, -0.07]}, "list_of_orders": [{"order": "spins opposed in half of the Fe–Fe pairs at 4.83 Å, all at 5.21 Å and all at 5.79 Å", "energy_meV_per_magnetic_atom": -0.8}, {"order": "the ground state's order (spins opposed in all of the Fe–Fe pairs at 4.83 Å, all at 5.21 Å and none at 5.79 Å)", "energy_meV_per_magnetic_atom": -0.6}, {"order": "spins opposed in half of the Fe–Fe pairs at 4.83 Å, half at 5.21 Å and all at 5.79 Å", "energy_meV_per_magnetic_atom": -0.6}, {"order": "spins opposed in all of the Fe–Fe pairs at 4.83 Å, half at 5.21 Å and none at 5.79 Å", "energy_meV_per_magnetic_atom": -0.4}, {"order": "parallel spins", "energy_meV_per_magnetic_atom": 0}]}, "ground_state": {"method": "r²SCAN+U", "program": "dft", "energy_above_hull_meV_per_atom": 73}, "notes_on_the_results": {"notes": ["By their coarse meshes of k-points, the list's energies can be several meV off.", "The lowest orders that were compared lie within 1 meV per magnetic atom of each other, so in this method the crystal would order only below about 10 K, if at all, unless other pairs of spins couple more strongly.", "The magnetic order is undecided, since the lowest states are too close to rank with confidence. One of them has a net moment of 1.0 μB per formula unit, and the values are for another. Spins are opposed in all of the Fe–Fe pairs at 4.83 Å and in all at 5.21 Å. The spins form alternating (100) layers, 3.8 Å apart.", "This is the lowest state found from 16 collinear starts. The list's distances and energies, per Fe, are from rougher runs with fewer k-points, on the structure relaxed from parallel spins. With the full k-points, and relaxed only where that promised a gain, this state lies 0.6 meV per Fe below parallel spins. Relaxing this order promised next to no gain, so its structure is the one to which the parallel start relaxed. The order that is lowest in the list has no final run to set against this one, so the pattern of the opposed spins is in doubt. The gap depends on the order: in r²SCAN+U and on the same k-points, another state, with a net moment of 1.0 μB per formula unit, has a gap that is 0.14 eV narrower. In the rougher runs, an opposed order at −0.8 meV per Fe has a gap in r²SCAN+U that is 0.27 eV wider than parallel spins'. The list leaves out further states, from −0.3 up.", "The electrons with a U may settle in several states, and this is the lowest that a search found in this cell."]}}